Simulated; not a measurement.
{"formula": "Ca12Al14O33", "space_group": "I-4", "property": "electronic permittivity and Born charges", "method": {"name": "HSE06 perturbation theory, with the ions held, on the structure from r²SCAN", "program": "dft", "known_error": "In our tests of HSE06 on 19 crystals without moments, the electronic permittivity was typically 2% from the measured one, and at worst 35% too low."}, "notes": ["The indices and the reflectance, at normal incidence, hold well below the gap and above the vibrations, and the polarisability is by Clausius and Mossotti's relation. A single permittivity is a mean over directions, and the single index and the reflectance follow from the mean electronic permittivity. The principal indices are listed lowest first, and the birefringence is their spread.", "Tensors have x along a and y in the plane of a and b, and a Born tensor is that of the atom at its site's listed position, with a row for each direction of the field. An element's sites are numbered in the structure's order.", "The structure's stability wasn't tested in HSE06.", "The remaining notes are on the crystal's structure and ground state.", "The gap in r²SCAN is typically 20 to 30% too narrow, by our tests."], "values": {"electronic_permittivity": 2.58, "refractive_index": 1.61, "principal_refractive_indices": [1.605, 1.605, 1.609], "birefringence": 0.005, "reflectance_below_the_gap": 0.054, "electronic_polarisability_Å3_per_formula_unit": 70.6, "electronic_permittivity_tensor": [[2.58, 0, 0], [0, 2.58, 0], [0, 0, 2.59]], "born_charges_e": [{"site": "Ca1", "mean": 2.17, "tensor": [[2.13, 0.12, 0], [0.13, 2.04, 0], [0, 0, 2.35]]}, {"site": "Ca2", "mean": 2.25, "tensor": [[2.22, 0.3, 0], [0.26, 2.68, 0], [0, 0, 1.85]]}, {"site": "Ca3", "mean": 2.26, "tensor": [[1.86, 0.03, -0.01], [0.04, 2.6, -0.26], [-0.02, -0.29, 2.33]]}, {"site": "Ca4", "mean": 2.25, "tensor": [[1.84, -0.07, 0.06], [-0.06, 2.37, 0.16], [0.05, 0.12, 2.54]]}, {"site": "Al1", "mean": 2.56, "tensor": [[2.56, 0.02, 0], [-0.02, 2.56, 0], [0, 0, 2.56]]}, {"site": "Al2", "mean": 2.49, "tensor": [[2.35, -0.05, 0], [0.05, 2.35, 0], [0, 0, 2.77]]}, {"site": "Al3", "mean": 2.44, "tensor": [[2.42, 0.16, -0.17], [0.17, 2.35, -0.12], [-0.09, -0.18, 2.54]]}, {"site": "Al4", "mean": 2.46, "tensor": [[2.37, -0.17, 0.17], [-0.19, 2.68, 0.05], [0.09, 0.01, 2.33]]}, {"site": "Al5", "mean": 2.49, "tensor": [[2.72, 0.13, 0.07], [0.1, 2.5, 0.18], [0.11, 0.13, 2.26]]}, {"site": "O1", "mean": -2.17, "tensor": [[-1.77, 0, 0], [0, -1.77, 0], [0, 0, -2.98]]}, {"site": "O2", "mean": -1.83, "tensor": [[-1.74, -0.1, 0.34], [-0.11, -1.61, -0.12], [0.28, -0.14, -2.12]]}, {"site": "O3", "mean": -1.85, "tensor": [[-1.72, 0.08, -0.38], [0.1, -1.84, 0.1], [-0.35, 0.08, -1.99]]}, {"site": "O4", "mean": -1.85, "tensor": [[-1.67, -0.1, -0.11], [-0.1, -2.1, -0.34], [-0.07, -0.4, -1.77]]}, {"site": "O5", "mean": -1.85, "tensor": [[-1.79, 0.06, 0.2], [0.05, -2.05, -0.46], [0.15, -0.49, -1.72]]}, {"site": "O6", "mean": -1.88, "tensor": [[-1.92, -0.2, -0.18], [-0.21, -1.88, -0.19], [-0.18, -0.21, -1.85]]}, {"site": "O7", "mean": -1.87, "tensor": [[-1.82, 0.18, 0.3], [0.19, -1.85, 0.11], [0.28, 0.09, -1.94]]}, {"site": "O8", "mean": -1.85, "tensor": [[-2.07, 0.37, -0.12], [0.43, -1.75, 0.14], [-0.16, 0.18, -1.72]]}, {"site": "O9", "mean": -1.86, "tensor": [[-2.11, -0.19, 0.15], [-0.23, -1.89, 0.03], [0.2, 0.05, -1.58]]}]}, "measured": ["Measured on Ca12Al14O33 (I-43d): refractive index 1.608 (at 589 nm).", "Measured on Ca12Al14O33 (mayenite, I-43d): refractive index 1.643 (at 589 nm).", "Measured on Ca12Al14O33 (cubic, I-43d): refractive index 1.608 (at 589 nm, may contain some hydroxyl)."], "structure": {"cell": {"a": 12.002, "c": 11.903}, "sites": [["Ca", "4e", 0, 0, 0.3213], ["Ca", "4f", 0, 0.5, 0.5144], ["Ca", "8g", 0.1113, 0.2468, 0.1227], ["Ca", "8g", 0.1352, 0.7543, 0.6232], ["Al", "2a", 0, 0, 0], ["Al", "2c", 0, 0.5, 0.25], ["Al", "8g", 0.0165, 0.7692, 0.8567], ["Al", "8g", 0.0181, 0.7304, 0.3925], ["Al", "8g", 0.1259, 0.2504, 0.6256], ["O", "2b", 0, 0, 0.5], ["O", "8g", 0.0353, 0.192, 0.7232], ["O", "8g", 0.0373, 0.308, 0.5249], ["O", "8g", 0.058, 0.5972, 0.3411], ["O", "8g", 0.0594, 0.8932, 0.9207], ["O", "8g", 0.0675, 0.3181, 0.9364], ["O", "8g", 0.0691, 0.1938, 0.3068], ["O", "8g", 0.1473, 0.7114, 0.816], ["O", "8g", 0.1534, 0.7797, 0.4273]], "relaxed_in": "r²SCAN", "starting_structure": "a calculated one from the Alexandria database"}, "ground_state": {"method": "r²SCAN", "program": "dft", "energy_above_hull_meV_per_atom": 17, "magnetic_order": "none"}, "run_times": {"this_property": ["HSE06 single point (59 atoms, 2×2×2 k-mesh): 58 s on 16 vCPUs (Intel Xeon).", "HSE06 DFPT permittivity and Born charges with their ground state (59 atoms, 2×2×2 k-mesh, further k-points of its own for the field's response): 2.9 min on 32 vCPUs (Intel Xeon).", "Together these used 1.8 vCPU-hours."]}}